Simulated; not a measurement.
{"property": "energy of a planar fault", "host": "AlN", "host_structure": "wurtzite", "fault": "extrinsic stacking fault on (0 0 0 1)", "series": ["The extrinsic stacking fault on (0 0 0 1) in wurtzite crystals", "Planar faults in wurtzite AlN"], "definition": "The energy is the excess over the perfect crystal, for each unit of the fault's area.", "method": "r²SCAN, with plane waves and PAW, in a periodic cell of 42 atoms with no vacuum, and one fault in its 52 Å. The stacking defines the structure, so none was searched for. The atoms and the cell relaxed along the normal, keeping the threefold symmetry. The plane waves faded out smoothly about a cutoff of 510 eV, with Gaussian smearing of 0.01 eV, and energies are taken to zero width. It was relaxed on 9×9×1 k-points, and its energy is on 15×15×1. The DFT code's search for lower electronic states ran on each final structure, and included magnetic ones. HSE06, PBEsol and LDA repeated it as single points on r²SCAN's structures, at 480, 480 and 480 eV. The structures were scaled by 1.002 for PBEsol and 0.994 for LDA, which brings the pure host to that functional's own volume. HSE06 took the coarser mesh, and its energies add r²SCAN's change from that to the finer one. TASK gave band edges alone. There is no spin–orbit coupling, and no vibration or temperature. Neighbours are listed out to 2.30 Å, or to 1.22 times the nearest one's distance if that is more.", "known_errors": "Against measured intrinsic, I2 and single Shockley faults in 20 semiconductors, the median error was 10% (6 mJ/m²) in r²SCAN, 11% in HSE06, 18% in PBEsol and 29% in LDA. r²SCAN missed by a factor of 1.7 to 4.6 in ZnO, where it was low, and in GaN, InN, BeO, ZnS and ZnSe, where it was high. Other stackings' energies weren't checked. Cells half as long again moved 14 faults' energies by 1.2 mJ/m² (0.5%) on average, and at most by 9 (2.5%).", "fault_energy_mJ_per_m2": {"r2SCAN": 318, "HSE06": 349, "PBEsol": 294, "LDA": 303}, "agreement": "The methods agree on the sign. They span 55, or 17% of their mean size.", "band_edges": {"about": "These are one-electron levels of the repeated cell, with no exciton. Each shift is from the perfect crystal's edge, aligned by the atoms' potentials midway between faults, and a narrowing over the gap means that the bands overlap. r²SCAN looked for the edges at the crystal's valleys and along lines of the plane's zone, and the other functionals took its best k-points, which are in the cell's first two reciprocal vectors. A share is a level's within 8 Å of a fault's middle, where 29% of the atoms lie. A level that the fault binds weakly or repels depends on the faults' spacing, and on the field that their steps of potential leave between them. A shift away from the gap comes from the repetition, and a lone fault has none. Against 12 measured falls of an exciton's energy at stacking faults, HSE06's narrowing had a median error of 23% (0.03 eV). It was within 15% for six of seven faults in 4H-SiC and 78% too large for the (4,1) fault, and 31 to 52% too small in GaN, ZnO and GaAs. Other boundaries' levels weren't checked. Cells half as long again moved five narrowings by 0.02 eV (14%) on average, and more than doubled 3C-SiC's, which is polar.", "HSE06": {"perfect_gap_eV": 5.596, "narrowing_eV": 0.867, "last_filled_level": {"shift_eV": 0.114, "share_near_a_fault": 0.37, "k_in_the_plane": [0.05, 0.0]}, "first_empty_level": {"shift_eV": -0.753, "share_near_a_fault": 0.99, "k_in_the_plane": [0.5, 0.0]}}, "r2SCAN": {"perfect_gap_eV": 4.906, "narrowing_eV": 0.795, "last_filled_level": {"shift_eV": 0.121, "share_near_a_fault": 0.37, "k_in_the_plane": [0.05, 0.0]}, "first_empty_level": {"shift_eV": -0.674, "share_near_a_fault": 0.99, "k_in_the_plane": [0.5, 0.0]}}, "TASK": {"perfect_gap_eV": 5.904, "narrowing_eV": 1.076, "last_filled_level": {"shift_eV": 0.148, "share_near_a_fault": 0.38, "k_in_the_plane": [0.05, 0.0]}, "first_empty_level": {"shift_eV": -0.928, "share_near_a_fault": 0.99, "k_in_the_plane": [0.5, 0.0]}}, "agreement_on_the_narrowing": "The methods agree on the sign. They span 0.281, or 31% of their mean size."}, "rise_in_an_electron's_potential_energy_across_the_fault_towards_the_cation_face_eV": {"r2SCAN": -0.863, "HSE06": -0.859, "PBEsol": -0.82, "LDA": -0.838}, "at_the_fault_r2SCAN": {"energy_for_each_cell_of_the_plane_meV": 166.2, "area_of_that_cell_ang2": 8.36, "on_the_coarser_mesh_mJ_per_m2": 318, "expansion_along_the_normal_ang": 0.105, "before_relaxing_mJ_per_m2": 339, "layers_by_cubic_or_hexagonal_stacking": "hhhhhhhhhccchhhhhhhhh", "nearest_inequivalent_atoms": [{"element": "N", "height_ang": -4.07, "stacking": "hexagonal", "neighbours_ang": "3 Al at 1.890, 1 Al at 1.898", "bader_charge_e": -2.5}, {"element": "Al", "height_ang": -3.48, "stacking": "cubic", "neighbours_ang": "3 N at 1.890, 1 N at 1.910", "bader_charge_e": 2.5}, {"element": "N", "height_ang": -1.57, "stacking": "cubic", "neighbours_ang": "3 Al at 1.893, 1 Al at 1.910", "bader_charge_e": -2.49}, {"element": "Al", "height_ang": -0.96, "stacking": "cubic", "neighbours_ang": "3 N at 1.893, 1 N at 1.910", "bader_charge_e": 2.49}, {"element": "N", "height_ang": 0.95, "stacking": "cubic", "neighbours_ang": "3 Al at 1.893, 1 Al at 1.910", "bader_charge_e": -2.49}, {"element": "Al", "height_ang": 1.56, "stacking": "cubic", "neighbours_ang": "3 N at 1.893, 1 N at 1.910", "bader_charge_e": 2.49}, {"element": "N", "height_ang": 3.47, "stacking": "cubic", "neighbours_ang": "3 Al at 1.893, 1 Al at 1.910", "bader_charge_e": -2.5}, {"element": "Al", "height_ang": 4.07, "stacking": "hexagonal", "neighbours_ang": "4 N at 1.894", "bader_charge_e": 2.5}]}, "perfect_crystal_r2SCAN": {"space_group": "P6_3mc (186)", "unstrained_cell_to_which_the_indices_refer": {"a_ang": 3.107, "b_ang": 3.107, "c_ang": 4.979, "alpha": 90.0, "beta": 90.0, "gamma": 120.0}, "bulk_modulus_at_fixed_shape_and_sites_GPa": 211, "unstrained_gap_eV": 4.91, "atoms": [{"element": "N", "neighbours_ang": "3 Al at 1.888, 1 Al at 1.900", "bader_charge_e": -2.5}, {"element": "Al", "neighbours_ang": "3 N at 1.888, 1 N at 1.900", "bader_charge_e": 2.5}]}, "structure_r2SCAN": {"space_group": "P3m1 (156)", "cell_ang": [[3.107, 0.0, 0.0], [1.554, 2.691, 0.0], [0.0, 0.0, 52.384]], "atoms_ang": ["Al 0.000 0.000 -0.050", "N 0.000 0.000 1.848", "Al 1.554 0.897 2.441", "N 1.554 0.897 4.339", "Al 0.000 0.000 4.932", "N 0.000 0.000 6.830", "Al 1.554 0.897 7.423", "N 1.554 0.897 9.321", "Al 0.000 0.000 9.914", "N 0.000 0.000 11.812", "Al 1.554 0.897 12.405", "N 1.554 0.897 14.303", "Al 0.000 0.000 14.896", "N 0.000 0.000 16.794", "Al 1.554 0.897 17.387", "N 1.554 0.897 19.285", "Al 0.000 0.000 19.878", "N 0.000 0.000 21.776", "Al 1.554 0.897 22.370", "N 1.554 0.897 24.280", "Al 3.107 1.794 24.886", "N 3.107 1.794 26.796", "Al 0.000 0.000 27.401", "N 0.000 0.000 29.311", "Al 1.554 0.897 29.916", "N 1.554 0.897 31.813", "Al 0.000 0.000 32.406", "N 0.000 0.000 34.304", "Al 1.554 0.897 34.897", "N 1.554 0.897 36.794", "Al 0.000 0.000 37.388", "N 0.000 0.000 39.286", "Al 1.554 0.897 39.879", "N 1.554 0.897 41.777", "Al 0.000 0.000 42.370", "N 0.000 0.000 44.268", "Al 1.554 0.897 44.861", "N 1.554 0.897 46.759", "Al 0.000 0.000 47.352", "N 0.000 0.000 49.250", "Al 1.554 0.897 49.843", "N 1.554 0.897 51.741"]}, "run_times": ["r²SCAN relaxation of the perfect crystal, in the DFT code (4 atoms): 10 s on 8 vCPUs (AMD EPYC).", "r²SCAN relaxation of a fault, with single points of it and of the perfect crystal, in the DFT code (42 atoms): 128 s on 16 vCPUs (Intel Xeon).", "HSE06 single points on r²SCAN's structures, in the DFT code (42 atoms): 666 s on 16 vCPUs (Intel Xeon).", "PBEsol search for the perfect crystal's volume, in the DFT code (4 atoms): 4 s on 8 vCPUs (AMD EPYC).", "PBEsol single points on r²SCAN's structures, in the DFT code (42 atoms): 76 s on 16 vCPUs (Intel Xeon).", "LDA search for the perfect crystal's volume, in the DFT code (4 atoms): 4 s on 8 vCPUs (AMD EPYC).", "LDA single points on r²SCAN's structures, in the DFT code (42 atoms): 77 s on 16 vCPUs (Intel Xeon).", "TASK single points on r²SCAN's structures, in the DFT code (42 atoms): 49 s on 16 vCPUs (AMD EPYC)."]}